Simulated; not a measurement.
{"formula": "CuPSe3", "space_group": "C2/m", "property": "refractive index and optical absorption", "method": {"name": "r²SCAN+rVV10 by independent particles, moved to HSE06's gap, without excitons, local fields, phonons or spin–orbit coupling", "program": "dft", "known_error": "We have no test on magnets, and in our tests on 54 other crystals with direct gaps over 1.2 eV, it missed the refractive index measured below the gap by 3% on average."}, "notes": ["The onsets share the error of HSE06's gap. We have no test on such magnets, and in our tests on 44 magnetic insulators of 3d metals HSE06 missed the measured gap by 0.7 eV on average.", "The remaining notes are on the crystal's structure and ground state.", "r²SCAN+rVV10 can choose the wrong magnetic order, or give one to a crystal that really has none."], "caution": "Some of these results are doubtful; see the notes after them.", "values": {"refractive_index_at_long_wavelengths": 4.06, "electronic_permittivity": 17.4, "refractive_index_at_589_nm": 1.94, "refractive_index_at_589_nm_by_polarisation": {"along b": 1.07, "at 4° from a": 2.14, "nearly perpendicular to the ab plane": 2.56}, "birefringence_at_long_wavelengths": 2.33, "birefringence_at_589_nm": 1.485, "abbe_number": null, "onset_of_direct_absorption_at_1_per_μm_eV": 1.02, "onset_above_band_gap_eV": 0.11, "onset_of_direct_absorption_at_10_per_μm_eV": 1.05, "direct_absorption_at_589_nm_per_μm": 32, "efficiency_of_an_ideal_solar_cell_0.5_μm_thick_by_direct_absorption_percent": 26.7}, "structure": {"cell": {"a": 6.427, "b": 10.425, "c": 7.234, "beta": 112.26}, "sites": [["Cu", "4g", 0, 0.1757, 0], ["P", "4i", 0.4508, 0, 0.8359], ["Se", "4i", 0.2293, 0, 0.2186], ["Se", "8j", 0.2422, 0.3245, 0.258]], "relaxed_in": "r²SCAN+rVV10", "starting_structure": "a calculated one from the Alexandria database"}, "ground_state": {"method": "r²SCAN+rVV10", "program": "dft", "energy_above_hull_meV_per_atom": 0, "magnetic_order": "antiferromagnetic"}, "notes_on_the_results": {"notes": ["Every transition is moved up by 0.82 eV, which makes the least direct gap 1.02 eV, as in HSE06. The band gap in HSE06 is 0.90 eV, and without phonons nothing is absorbed between the two.", "The transition across r²SCAN+rVV10's least direct gap is weak: its Kane energy 2|p|²/m is 0.24 eV, as a mean over polarisations. No transition at that point up to 3.0 eV higher has a mean Kane energy of 1 eV. But absorption is strong just above that gap, so the transition across the least direct gap doesn't describe the edge.", "The polarisations' onsets lie close together: their spread, from where one reaches 1 per μm to where all do, is 0.05 eV.", "Up to 8 eV, the mean ε₂, smoothed by 0.1 eV, has peaks of 32 at 1.3 eV, 7.0 at 3.3 eV, 8.0 at 4.5 eV and 9.2 at 6.2 eV.", "Light of 589 nm lies above the direct gap, so the index there is the real part of a complex one, which we haven't tested and which can change fast with the wavelength. The mean index rises by 0.3213 from 656 to 486 nm, for an Abbe number of 2.9, which doesn't count, since the crystal absorbs at or near those wavelengths.", "The mean indices, the absorption, its onsets and the efficiency are from n and k averaged over the three principal polarisations, whose permittivities are the eigenvalues of the complex tensor. The electronic permittivity is the mean of those eigenvalues in the static limit, and so needn't be the mean index squared. At 589 nm the three polarisations have indices of 1.07, 2.37 and 2.37, and coefficients 4πk/λ of 64, 7.8 and 24 per μm. The principal polarisations aren't all linear here, so their indices differ from those of linear ones, which give the birefringence. Where the polarisations differ much, a real film or powder can be far from their mean, depending on its grains' size and orientation. For the first polarisation, ε₁ is negative, and a flat face would reflect 68% of the light, so the coefficient says how fast light dies away inside the crystal, and not how much of a beam is absorbed. Strong transitions at lower photon energies push at least one polarisation's ε₁ near or below zero there. Local fields and those transitions' lifetimes would move and weaken that resonance, so the values at this wavelength are only rough.", "Sunlight (AM1.5G) offers 52.1 mA/cm² above the band gap of 0.90 eV, of which a film 500 nm thick on a mirror, with no reflection at its front, absorbs 47.3 by direct transitions. With only the radiative loss of a perfect absorber with that gap, a film's efficiency would be 26.7%. That is as uncertain as the absorption near the edge.", "The shift exceeds the gap that it corrects, so the strength of the absorption near the edge is uncertain. Where that absorption is strong, the index is uncertain too, even at long wavelengths. In a magnet one shift for all transitions is crude, and those within an ion's own shell, which colour many such crystals, are missing. Local fields would lower the index and the absorption most for light polarised perpendicular to its layers. In our tests on four layered semiconductors, that index less the one within the layers was 0.2 to 0.6 too high, so a large birefringence may be half the real one, and a small one many times too small or of the wrong sign.", "The remaining notes are on the crystal's structure and ground state.", "Only some starts reach its moments, and DFT often gives such a metal moments that the real one lacks, so this one's may not be real.", "In r²SCAN+rVV10, a gap as narrow as this crystal's is often half the real one, or less."]}, "run_times": {"this_property": ["HSE06 single point with band energies (20 atoms, 24 k-points, bands at 10 k-points, spin-polarised): 2.0 min on 16 vCPUs (AMD EPYC).", "PBEsol+U single point (20 atoms, 9 k-points, spin-polarised): 11 s on 4 vCPUs (AMD EPYC).", "HSE06 single point (20 atoms, 24 k-points, spin-polarised): 70 s on 16 vCPUs (AMD EPYC).", "r²SCAN+rVV10 single point with independent-particle optics (20 atoms, 256 k-points, 228 bands, k·p interpolation between the k-points, spin-polarised): 3.4 min on 16 vCPUs (AMD EPYC).", "r²SCAN+rVV10 single point with independent-particle optics (20 atoms, 256 k-points, 1 k-point for the optics, 25 empty bands, spin-polarised): 1.8 min on 16 vCPUs (AMD EPYC).", "Together these used 2.2 vCPU-hours."]}}